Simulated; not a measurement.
{"formula": "BaRhSn4", "space_group": "Cmcm", "property": "optical response and colour of a metal", "method": {"name": "r²SCAN", "program": "dft", "known_error": "In our tests on 21 metals, its reflectance near 633 nm missed the measured one by 4 percentage points in the median, but by 19 to 28 in copper, TiN and AuAl₂, and in an earlier test by 38 in VN."}, "notes": ["The spectrum is that of independent particles, without local fields or spin–orbit coupling. The free electrons' damping isn't calculated, but taken as 0.1 eV. The transitions between bands are smeared by 0.1 eV, and their lifetimes, which would smooth peaks and dips, are left out.", "A reflectance is a flat surface's at normal incidence, and the colour is that of its mirror reflection in daylight. They and ε are means over polarisations. The film is free-standing and has that mean ε, and the sunlight is AM1.5G. The sphere is far smaller than the wavelength, and a value for a range is a mean over photon energy.", "The lowest plasmon is taken as the first energy at which ε₁ rises through zero with an ε₂ under 2, or under 5 if that zero is sharp. The strongest peak of energy loss can lie far higher. Over 8 eV ε₁ often grazes zero, so the plasmon can be many eV wide, and another zero could have counted. Its energy hasn't been tested against measurement."], "structure": {"cell": {"a": 4.633, "b": 18.218, "c": 7.402}, "sites": [["Ba", "4c", 0, 0.3844, 0.25], ["Rh", "4c", 0, 0.714, 0.25], ["Sn", "4a", 0, 0, 0], ["Sn", "4c", 0, 0.5713, 0.25], ["Sn", "8f", 0, 0.1927, 0.0442]], "relaxed_in": "r²SCAN", "starting_structure": "a calculated one from the Alexandria database"}, "values": {"unscreened_plasma_energy_of_free_electrons_eV": 4.25, "least_unscreened_plasma_energy_over_polarisations_eV": 3.84, "polarisation_of_plasmon_and_onset": "along c", "lowest_plasmon_eV": 12.93, "interband_onset_eV": null, "reflectance_percent": {"450 nm": 57, "550 nm": 60, "633 nm": 62, "650 nm": 63}, "permittivity_at_633_nm": {"ε1": -8.0, "ε2": 19}, "interband_ε2": {"0.5 eV": 100, "0.75 eV": 60, "1 eV": 39, "1.25 eV": 30, "1.5 eV": 28, "2 eV": 18, "3 eV": 12, "5 eV": 6.1}, "plasmonic_quality_−ε1/ε2_at_633_nm": 0.42, "colour_CIELAB": {"L*": 82, "a*": 0, "b*": 3, "C*": 3}, "sunlight_absorbed_by_an_opaque_piece_percent": 34, "daylight_through_a_10_nm_film_percent": 24, "width_of_hyperbolic_range_eV": 0.0, "absorption_of_a_small_sphere_in_water_um2_per_um3": {"400 to 700 nm": 17, "700 to 1350 nm": 4.4}, "mean_interband_ε2_from_800_to_2500_nm": 47}, "ground_state": {"method": "r²SCAN", "program": "dft", "energy_above_hull_meV_per_atom": 44, "magnetic_order": "none"}, "notes_on_the_results": {"notes": ["The free electrons' plasma energy is 4.25 eV (4.4 along a, 3.8 along b and 4.5 along c). The plasmon is given for light polarised along c, where the crystal conducts best. With the transitions between bands, the lowest plasmon lies at 12.93 eV, where that polarisation's ε₁ rises through zero and ε₂, with the free electrons' part, is 0.65.", "For light polarised along c, the ε₂ of the transitions between bands is already over 1 at 0.3 eV, the lowest energy that is looked at, so no onset is given. A clear window, in which it stays under 1 just above the plasmon, is looked for only where the plasmon lies under 5 eV.", "The absorption of a small sphere of it in water has no strong, clear peak between 0.5 and 5 eV, but rises to 87 μm² per μm³ by 5 eV. The sphere's plasmon needs ε₁ near −3.5 and a small ε₂."]}, "run_times": {"this_property": ["r²SCAN single point with independent-particle optics (12 atoms, 200 k-points, 100-point k-mesh for the optics, 191 bands, k·p interpolation between the k-points): 2.3 min on 4 vCPUs (AMD EPYC)."]}}